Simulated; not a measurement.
{"formula": "MgZn4O5", "space_group": "P3m1", "property": "dielectric response", "method": {"name": "r²SCAN perturbation theory, at 0 K", "program": "dft", "known_error": "In our tests against measurements, in r²SCAN, electronic permittivities of main-group and closed-shell compounds were typically 4% too high (65 crystals), and static ones under 20 were 4% off (85, mostly measured at room temperature)."}, "notes": ["In our tests on crystals that have gaps under 1.5 eV and no Pb or Bi, the electronic permittivity was up to 40% off.", "The indices and the reflectance, at normal incidence, hold well below the gap and above the vibrations, and the polarisability is by Clausius and Mossotti's relation. A single permittivity is a mean over directions, and the single index and the reflectance follow from the mean electronic permittivity. The principal indices are listed lowest first, and the birefringence is their spread.", "Tensors have x along a and y in the plane of a and b, and a Born tensor is that of the atom at its site's listed position, with a row for each direction of the field. An element's sites are numbered in the structure's order.", "The listed frequencies are harmonic, at Γ and transverse, with each degenerate set given once. Stability away from Γ wasn't calculated.", "The static permittivity is for a cell that keeps its shape, so it leaves out any part from a piezoelectric strain.", "The remaining notes are on the crystal's structure and ground state.", "The gap of an oxide of Zn, Cd, In or tetravalent Sn in r²SCAN is often half the real one."], "caution": "Some of these results are doubtful; see the notes after them.", "values": {"static_permittivity": 8.27, "electronic_permittivity": 3.95, "ionic_permittivity": 4.32, "refractive_index": 1.99, "principal_refractive_indices": [1.98, 1.992, 1.992], "birefringence": 0.012, "reflectance_below_the_gap": 0.109, "electronic_polarisability_Å3_per_formula_unit": 14.0, "static_permittivity_tensor": [[8.07, 0, 0], [0, 8.07, 0], [0, 0, 8.66]], "electronic_permittivity_tensor": [[3.97, 0, 0], [0, 3.97, 0], [0, 0, 3.92]], "born_charges_e": [{"site": "Mg1", "mean": 1.98, "tensor": [[1.8, 0, 0], [0, 1.8, 0], [0, 0, 2.33]]}, {"site": "Mg2", "mean": 1.97, "tensor": [[1.8, 0, 0], [0, 1.8, 0], [0, 0, 2.31]]}, {"site": "Zn1", "mean": 2.05, "tensor": [[2.09, 0, 0], [0, 2.09, 0], [0, 0, 1.95]]}, {"site": "Zn2", "mean": 2.03, "tensor": [[2.09, 0, 0], [0, 2.09, 0], [0, 0, 1.91]]}, {"site": "Zn3", "mean": 2.04, "tensor": [[2.09, 0, 0], [0, 2.09, 0], [0, 0, 1.95]]}, {"site": "Zn4", "mean": 2.11, "tensor": [[2.07, 0, 0], [0, 2.07, 0], [0, 0, 2.17]]}, {"site": "Zn5", "mean": 2.05, "tensor": [[2.08, 0, 0], [0, 2.08, 0], [0, 0, 2.0]]}, {"site": "Zn6", "mean": 2.04, "tensor": [[2.09, 0, 0], [0, 2.09, 0], [0, 0, 1.92]]}, {"site": "Zn7", "mean": 2.04, "tensor": [[2.09, 0, 0], [0, 2.09, 0], [0, 0, 1.92]]}, {"site": "Zn8", "mean": 2.11, "tensor": [[2.09, 0, 0], [0, 2.09, 0], [0, 0, 2.14]]}, {"site": "O1", "mean": -2.13, "tensor": [[-2.15, 0, 0], [0, -2.15, 0], [0, 0, -2.08]]}, {"site": "O2", "mean": -2.06, "tensor": [[-2.08, 0, 0], [0, -2.08, 0], [0, 0, -2.01]]}, {"site": "O3", "mean": -2.03, "tensor": [[-2.09, 0, 0], [0, -2.09, 0], [0, 0, -1.91]]}, {"site": "O4", "mean": -2.04, "tensor": [[-2.09, 0, 0], [0, -2.09, 0], [0, 0, -1.92]]}, {"site": "O5", "mean": -2.12, "tensor": [[-2.16, 0, 0], [0, -2.16, 0], [0, 0, -2.05]]}, {"site": "O6", "mean": -1.96, "tensor": [[-1.72, 0, 0], [0, -1.72, 0], [0, 0, -2.42]]}, {"site": "O7", "mean": -1.95, "tensor": [[-1.73, 0, 0], [0, -1.73, 0], [0, 0, -2.4]]}, {"site": "O8", "mean": -2.04, "tensor": [[-2.09, 0, 0], [0, -2.09, 0], [0, 0, -1.93]]}, {"site": "O9", "mean": -2.03, "tensor": [[-2.09, 0, 0], [0, -2.09, 0], [0, 0, -1.91]]}, {"site": "O10", "mean": -2.05, "tensor": [[-2.09, 0, 0], [0, -2.09, 0], [0, 0, -1.97]]}], "infrared_active_frequencies_cm-1": [35, 36, 63, 65, 81, 83, 86, 87, 92, 120, 128, 154, 165, 210, 230, 250, 301, 324, 397, 400, 401, 404, 405, 412, 419, 424, 428, 540, 542, 542, 543, 544, 549, 550, 555, 558, 614, 646], "permittivity_that_each_adds": [0.0, 0.0, 0.0, 0.0, 0.0, 0.01, 0.0, 0.0, 0.0, 0.0, 0.02, 0.0, 0.0, 0.0, 0.0, 0.0, 0.0, 0.24, 1.45, 0.52, 1.29, 0.28, 0.12, 0.04, 0.01, 0.01, 0.0, 0.0, 0.11, 0.0, 0.17, 0.0, 0.0, 0.0, 0.0, 0.0, 0.05, 0.0], "other_optical_frequencies_cm-1": [], "highest_polar_longitudinal_frequency_cm-1": 648}, "structure": {"cell": {"a": 3.245, "c": 25.895}, "sites": [["Mg", "1a", 0, 0, 0], ["Mg", "1a", 0, 0, 0.1993], ["Zn", "1a", 0, 0, 0.3981], ["Zn", "1a", 0, 0, 0.5985], ["Zn", "1a", 0, 0, 0.799], ["Zn", "1b", "1/3", "2/3", 0.0984], ["Zn", "1b", "1/3", "2/3", 0.2978], ["Zn", "1b", "1/3", "2/3", 0.4983], ["Zn", "1b", "1/3", "2/3", 0.6988], ["Zn", "1b", "1/3", "2/3", 0.8992], ["O", "1a", 0, 0, 0.1229], ["O", "1a", 0, 0, 0.3215], ["O", "1a", 0, 0, 0.522], ["O", "1a", 0, 0, 0.7224], ["O", "1a", 0, 0, 0.9235], ["O", "1b", "1/3", "2/3", 0.0221], ["O", "1b", "1/3", "2/3", 0.2214], ["O", "1b", "1/3", "2/3", 0.4218], ["O", "1b", "1/3", "2/3", 0.6222], ["O", "1b", "1/3", "2/3", 0.8227]], "relaxed_in": "r²SCAN", "starting_structure": "a calculated one from the Materials Project"}, "ground_state": {"method": "r²SCAN", "program": "dft", "energy_above_hull_meV_per_atom": 22, "magnetic_order": "none"}, "notes_on_the_results": {"notes": ["The least direct gap is only 1.46 eV in r²SCAN, whose gaps are usually too narrow, so the electronic permittivity and the figures that follow from it may be too large. In our tests r²SCAN's ε∞ was 7% above measurement in GaAs, but 29% in Cu₂O, whose band edge has d states.", "Of the 4.32 that the ions add to the mean permittivity, 1.45 comes from the vibration at 397 cm⁻¹ (kinetic energy 81% O and 19% Zn), 1.29 from that at 401 cm⁻¹ (68% O, 19% Mg and 13% Zn) and 0.52 from that at 400 cm⁻¹ (81% O and 19% Zn). The lowest vibration that adds 0.1 or more is at 324 cm⁻¹ (41% Zn, 34% Mg and 26% O), and adds 0.24. The polar vibrations' mean frequency, weighted by what each adds and taken over inverse squares, is 401 cm⁻¹. That leaves out those under 324 cm⁻¹, which together add only 0.03.", "The lowest optical vibration's kinetic energy is 77% Zn and 20% O, and the highest one's 65% O and 34% Mg."]}, "run_times": {"this_property": ["r²SCAN DFPT Γ-point phonons, permittivity and Born charges with their ground state (20 atoms, 144 k-points, further k-points of its own for the field's response): 92 s on 16 vCPUs (AMD EPYC)."]}}